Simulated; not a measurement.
{"formula": "Nd2USe5", "space_group": "Pnma", "property": "Bader charges", "method": {"name": "r²SCAN+rVV10, with Bader's analysis of the density", "program": "our DFT code", "known_error": "In our tests on ten compounds of lanthanides with 4f in the core, our DFT code's charge on the lanthanide was 0.03 to 0.08 e higher than VASP's, and no other element's differed by more."}, "notes": ["Sites are numbered by element in the order of the structure's list, and are given only where an element's atoms differ by 0.05 e or more.", "A Bader charge is not an oxidation state: in a salt it's usually smaller, and in an alloy it also counts how the atoms share the space.", "Our own script averages the atoms' charges, and gives any maximum of the density on a bond between two like atoms of a non-metal or metalloid to those atoms.", "The values leave out spin–orbit coupling.", "The remaining notes are on the crystal's structure and ground state.", "Nd is calculated as trivalent, with its 4f electrons held in the core, so their moment and levels are left out. Its PAW file is pslibrary's, regenerated with an added f projector that was set by agreement with VASP.", "A partly filled 5f shell has several states in r²SCAN, and a calculation can end in one that is up to 0.1 eV per atom above the lowest, with another gap and another ranking of the magnetic orders.", "The ground state's moments on uranium are the spins alone, without the orbital moments that spin–orbit coupling brings. The real moments on uranium, and their order, may be quite different, or they may vanish.", "r²SCAN puts the filled 5f levels of uranium too high and the empty ones too low, so the real gap may be much wider than r²SCAN's.", "r²SCAN+rVV10 can choose the wrong magnetic order, or give one to a crystal that really has none."], "caution": "The crystal's structure or ground state is in some doubt; see the notes after the results.", "structure": {"cell": {"a": 12.352, "b": 8.44, "c": 7.851}, "sites": [["Nd", "8d", 0.178, 0.001, 0.0226], ["U", "4c", 0.4894, 0.25, 0.0763], ["Se", "4c", 0.2153, 0.25, 0.3023], ["Se", "4c", 0.3157, 0.25, 0.8286], ["Se", "4c", 0.4995, 0.25, 0.459], ["Se", "8d", 0.0955, 0.0444, 0.6641]], "relaxed_in": "r²SCAN+rVV10", "starting_structure": "a calculated one from the Materials Project"}, "values": {"mean_charges_e": {"Nd": 1.88, "U": 1.98, "Se": -1.15}, "charges_of_unlike_sites_e": {"Se1": -1.21, "Se2": -1.18, "Se3": -1.2, "Se4": -1.07}, "mean_basin_volumes_Å3": {"Nd": 19.6, "U": 20.0, "Se": 29.1}}, "ground_state": {"method": "r²SCAN+rVV10", "program": "our DFT code", "energy_above_hull_meV_per_atom": 0, "magnetic_order_without_4f_moments": "antiferromagnetic", "kind_of_order_is_decided_in_this_method": false}, "notes_on_the_results": {"notes": ["The remaining notes are on the crystal's structure and ground state.", "The magnetic order is undecided, since the lowest states are too close to rank with confidence.", "The gap depends on the order: in r²SCAN+rVV10 and on the same k-points, another state, with a net moment of 2.0 μB per formula unit, has a gap that is 0.09 eV narrower.", "A further run in VASP shows that spin–orbit coupling may open, close or invert a gap in the ground state."]}, "run_times": {"this_property": ["Our DFT code, r²SCAN+rVV10 single point with Bader charges (32 atoms, 75 k-points, spin-polarised): 5.8 min on 16 vCPUs (AMD EPYC)."]}}